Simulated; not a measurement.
{"material": "Pm-3m TbZn(110) on Pm-3n V₃Sb(110)", "family": "joints between two conductors", "design": {"substrate": "V3Sb", "film": "TbZn", "fit": 1}, "method": "One abrupt interface between two stoichiometric slabs in vacuum, at 0 K, with the film strained to the substrate. Indices are on the axes of each space group's standard setting. Each crystal was relaxed beforehand in r²SCAN+rVV10 in VASP. The learned potential PET-MAD ranked its faces and endings, and with D3 chose the arrangement, and but for magnetic metals and some other magnets set the film's thinning and inner displacements and each slab's far face, which DFT holds as they are. r²SCAN+rVV10 in our DFT code (PAW, 480 eV, dipole correction) relaxed up to 6 Å on each side of the interface, and the same atoms of each slab alone, for up to three pairs of endings. The values are those of the pair with the highest work of separation less the cost of its two cuts, which is the potential's less what the bare slabs gain in DFT.", "check_against_measurements": {"summary": "The works were compared with published values for 30 pairs. The 6 pairs of solid elements, whose values rest on estimated surface energies, were 0.27 J/m² off (root mean square), but the 24 of a metal on a carbide, nitride or boride, mostly measured as liquid drops and then raised by 28% (the median by which the solid metals' calculated surface energies exceed their liquids' measured surface tensions), were 1.3 J/m² too high on average, and their differences hardly beat predicting none (1.15 against 1.26 J/m²). The work functions of 41 faces, nearly all of elements, were 0.31 eV off, and 0.11 eV too low on average. Works between other compounds, and the distance, are unchecked. About a fifth of the library was added after this comparison: most of its magnets, ordered alloys and semimetals, every crystal of over 24 atoms, and those with Pr, Nd or a noble gas.", "properties": {"work of separation": {"bar": "missed, with an error in a change of 1.18 J/m², against a bar of 0.45 and 1.44 for predicting no change", "least_change_taken_as_resolved": "1.45 J/m²"}, "contact potential": {"bar": "missed, with an error in a change of 0.41 eV, against a bar of 0.30 and 0.82 for predicting no change", "least_change_taken_as_resolved": "0.45 eV"}}}, "known_limit": "Where our DFT code holds a lanthanide's 4f shell in the core, it uses pslibrary's PAW files with an added f projector. That projector was set by agreement with VASP, so a repeat in VASP isn't wholly independent.", "warnings": ["The 4f electrons of Tb are held in the core, as for a trivalent atom, by pslibrary's PAW files with an added f projector that was set by agreement with VASP.", "Nothing tests how far the two crystals would react in time, or whether this interface could be grown. Other faces, endings or oxygen contents can give very different values."], "caution": "Some of these results are doubtful; see the notes after them.", "substrate": {"formula": "V3Sb", "space_group": "Pm-3n", "lattice_lengths_A": [4.899, 4.899, 4.899], "face": "(110)", "cells_in_the_ending": 1, "outer_planes_before_relaxing": "V₂, V₂ at 0.9 Å, V₂ at 1.7 Å, Sb₂ at 2.6 Å", "on_the_relaxed_bare_face": "each element's outermost atom lies at a depth of 0.0 Å for V and 2.5 Å for Sb", "bare_work_function_eV": 3.85}, "film": {"formula": "TbZn", "space_group": "Pm-3m", "lattice_lengths_A": [3.546, 3.546, 3.546], "face": "(110)", "cells_in_the_ending": 1, "outer_planes_before_relaxing": "TbZn, TbZn at 2.5 Å", "on_the_relaxed_bare_face": "each element's outermost atom lies at a depth of 0.0 Å for Tb and 0.0 Å for Zn", "note": "The lattice lengths are the unstrained crystal's, and the bare levels the strained film's.", "bare_work_function_eV": 3.75}, "fit": "2 cells of TbZn(110) on 1 of V₃Sb(110), with [1-10] along [001], in 33.9 Å² and 52 atoms; the film is strained by −2.3% and −2.3% in the plane and +1.7% along its normal", "values": {"work_of_separation_J_per_m2": 3.47, "shortest_distance_across_A": 2.55, "contact_potential_eV": -0.11}, "standard_errors": {}, "definitions": {"work_of_separation_J_per_m2": "The energy to part the interface into two relaxed slabs, with the film still strained.", "shortest_distance_across_A": "The shortest distance between an atom of the substrate and one of the film.", "contact_potential_eV": "The film's work function less the substrate's, on the bare faces that join."}, "search": ["the learned potential PET-MAD, with D3's dispersion, relaxed 30 placings of 3 pairs of endings, and has a work of separation of 3.90 J/m² for this one", "V₃Sb ends, before relaxing and in one cell of its face, in V₂, V₂ at 0.9 Å, V₂ at 1.7 Å, Sb₂ at 2.6 Å", "TbZn ends, before relaxing and in one cell of its face, in TbZn, TbZn at 2.5 Å", "the potential has no spin, and was given Y in place of Tb"], "other_endings": ["in the same DFT with V₃Sb ending in Sb, V₂ at 0.9 Å, V₂ at 1.7 Å, V₂ at 2.6 Å (the cut goes through a plane of Sb₂, and leaves it partly filled, with Sb), which ranks 1.00 J/m² behind: contact potential −0.75 eV and work of separation 2.48 J/m², with a bare work function of 4.50 eV for V₃Sb and Zn–Sb nearest across (its joined cell's furthest atom, of Zn, moved 0.62 Å)"], "bonding": "shortest distance across 2.55 Å (Zn–V, the film's atom first); contacts within 1.17 times their covalent radii and 0.7 Å of both atoms' shortest: Zn–V 26.5 per nm² at 2.55–3.09 Å, Tb–V 20.6 per nm² at 2.77–3.38 Å", "structure": {"cell_A": [[4.899, 0.0, 0.0], [0.0, 6.928, 0.0], [0.0, 0.0, 38.4]], "symbols": "Sb Sb V V V V V V Sb Sb V V V V V V Sb Sb V V V V V V Sb Sb V V V V V V Tb Zn Tb Zn Tb Zn Tb Zn Tb Zn Tb Zn Tb Zn Tb Zn Tb Zn Tb Zn", "substrate_atoms": 32, "positions_from_the_learned_potential_A": [[0.0, 0.01, 6.71], [2.45, 3.45, 6.71], [2.45, 6.1, 7.62], [4.9, 4.29, 7.62], [1.22, 1.73, 8.5], [3.68, 1.73, 8.5], [2.45, 4.38, 9.28], [4.9, 6.01, 9.28], [4.9, 3.47, 10.2], [2.45, 6.93, 10.2], [2.45, 2.59, 11.03], [0.0, 0.88, 11.03], [1.22, 5.2, 11.9], [3.67, 5.2, 11.9], [2.45, 0.87, 12.77], [0.0, 2.6, 12.77], [0.0, 0.0, 13.63], [2.45, 3.46, 13.63], [2.45, 6.04, 14.47], [4.9, 4.33, 14.49], [1.22, 1.75, 15.34], [3.69, 1.75, 15.34], [2.45, 4.32, 16.22], [4.9, 6.06, 16.22], [4.9, 3.48, 17.07], [2.45, 6.91, 16.99], [2.44, 2.59, 18.1], [4.9, 0.89, 17.99], [1.24, 5.23, 18.84], [3.65, 5.23, 18.84], [2.44, 0.82, 19.46], [0.05, 2.66, 19.6], [2.47, 2.72, 31.69], [0.02, 4.45, 31.53], [0.02, 2.72, 29.07], [2.47, 4.45, 29.2], [2.47, 2.72, 26.56], [0.02, 4.45, 26.56], [0.02, 2.68, 23.81], [2.46, 4.36, 24.14], [2.49, 2.94, 21.37], [0.01, 4.67, 21.25], [2.47, 6.18, 31.69], [0.02, 0.98, 31.53], [0.02, 6.18, 29.07], [2.47, 0.99, 29.2], [2.47, 6.18, 26.56], [0.02, 0.99, 26.56], [0.01, 6.12, 24.06], [2.47, 1.07, 24.13], [2.45, 6.24, 21.75], [4.89, 0.29, 20.58]], "relaxed_positions_A": [[0.0, 0.01, 6.71], [2.45, 3.45, 6.71], [2.45, 6.1, 7.62], [4.9, 4.29, 7.62], [1.22, 1.73, 8.5], [3.68, 1.73, 8.5], [2.45, 4.38, 9.28], [4.9, 6.01, 9.28], [4.9, 3.47, 10.2], [2.45, 6.93, 10.2], [2.45, 2.59, 11.03], [0.0, 0.88, 11.03], [1.22, 5.2, 11.9], [3.67, 5.2, 11.9], [2.45, 0.87, 12.77], [0.0, 2.6, 12.77], [0.0, 0.0, 13.63], [2.45, 3.46, 13.63], [2.45, 6.03, 14.51], [4.9, 4.34, 14.53], [1.23, 1.73, 15.37], [3.69, 1.74, 15.36], [2.46, 4.31, 16.23], [4.92, 6.07, 16.22], [4.91, 3.48, 17.1], [2.47, 6.9, 17.03], [2.46, 2.54, 18.11], [4.92, 0.88, 18.07], [1.26, 5.23, 18.9], [3.66, 5.19, 18.91], [2.66, 0.65, 19.53], [0.37, 2.69, 19.59], [2.7, 2.46, 31.82], [0.25, 4.19, 31.65], [0.25, 2.46, 29.19], [2.7, 4.19, 29.32], [2.7, 2.46, 26.68], [0.25, 4.2, 26.68], [0.27, 2.35, 23.74], [2.72, 4.04, 24.2], [2.76, 2.73, 21.4], [0.2, 4.58, 21.29], [2.7, 5.92, 31.82], [0.25, 0.73, 31.65], [0.25, 5.92, 29.19], [2.7, 0.73, 29.32], [2.7, 5.93, 26.68], [0.25, 0.73, 26.68], [0.25, 5.82, 24.16], [2.71, 0.82, 24.3], [2.66, 6.07, 21.85], [5.1, 0.32, 20.72]], "largest_force_eV_per_A": 0.051}, "notes_on_the_results": {"warnings": ["In the joined cell, through much of the slab of TbZn, some distances between neighbours have changed by about 0.3 Å beyond any strain, so it may no longer have the structure that is named."]}, "run_times": ["structure search with the learned potential PET-MAD and D3 (52 atoms): 127 s on 16 vCPUs (AMD EPYC).", "r²SCAN+rVV10 relaxation of a slab in our DFT code, 6 runs (20 to 52 atoms): 40 to 259 s each on 16 vCPUs (AMD EPYC, Intel Xeon).", "r²SCAN+rVV10 single point of a slab in our DFT code, 5 runs (20 to 52 atoms): 19 to 256 s each on 16 vCPUs (AMD EPYC, Intel Xeon)."]}